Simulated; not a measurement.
{"material": "amorphous C₄₈B₂₆N₂₆ at 2.574 g/cm³", "nominal_atomic_percent": {"B": 26.0, "C": 48.0, "N": 26.0}, "how_its_cells_were_made": "Learned potentials (NEPs) cooled 6 melts of about 100 atoms (starting temperature 4300 to 4700 K) at 10 to 40 K/ps, at the stated density. Of several coolings of each, the amorphous one of lowest energy was annealed by the learned potential PET-MAD. The amorphous ones were 3 from NEP89. VASP, in r²SCAN+rVV10 without spin, then relaxed each glass's atoms at 0 K. Springs hindered gas molecules from forming while it was hot. The density is an input. So fast a quench leaves far more dangling bonds than a real film has, and the composition may really crystallise or unmix.", "cells": 3, "density": {"method": "It's an input.", "g_per_cm3": 2.57}, "pressure": {"method": "The static pressure at that density, in r²SCAN+rVV10 by our DFT code.", "known_error": "It was within 1.5 GPa of VASP's in 19 films. It depends on the quench, and isn't a prediction of a deposited film's stress.", "gpa": 5.5}, "thermal_conductivity": {"method": "Calculated by the harmonic theory of Allen and Feldman, in r²SCAN+rVV10 without spin, by our plane-wave PAW DFT code. That relaxed each cell's atoms again at its volume, to 0.003 eV/Å, and found its force constants by perturbation theory, at 500 eV and the k-point (¼, ¼, ¼). They were interpolated to 4×4×4 wavevectors. The long-ranged forces of the Born charges are left out in every cell, and the levels there are smeared by 0.05 eV. A mode's diffusivity sums its couplings to the others by the heat flux, and we gave that sum's delta function a Gaussian's standard deviation of 2.5 to 2.6 meV, which is four spacings of the lower half of the modes. The modes have Bose–Einstein statistics, and the structure is frozen at every temperature. Anharmonicity, the long free paths of sound waves, any electrons' heat and a film's interfaces are left out.", "known_error": "It failed its check, and can read far too low. For 17 films of silicon nitride, silicon and carbon at room temperature, it gave a median 0.7 of the measured value, and 0.4 to 1.0 for eight in ten. It told them apart no better than one constant does. Hydrogenated silicon came out at a third of the measured value, and a bulk diamond-like carbon at under a tenth. Three carbon films read 0.8 to 1.5 at room temperature, and 0.4 to 0.9 at 100 K.", "numerical_tests": "In tests on ten networks' cells, more k-points moved the value at 300 K by 1% or less, and the Born charges' forces by up to 3%. Twice the atoms raised silicon's by 11%. VASP's force constants, with our own sum, agreed within about 1% in one cell.", "cautions": ["Some of these results are doubtful; see the notes after them."], "at_300_k_w_per_m_k": 1.8, "its_standard_error_over_the_cells": 0.05, "by_cell_at_300_k_w_per_m_k": {"1": 1.87, "2": 1.71, "3": 1.83}, "thermal_diffusivity_at_300_k_mm2_per_s": 0.876, "by_temperature_w_per_m_k": {"100 K": 0.452, "150 K": 0.821, "200 K": 1.19, "250 K": 1.52, "300 K": 1.8, "400 K": 2.22, "500 K": 2.5, "600 K": 2.69}, "notes_on_the_results": {"cautions": ["In every cell, halving or doubling the Gaussian changes the value at 100 K by 11 to 27%.", "Cell 3: Its response to a field was very uneven, or off by over 10% by the program's estimate, so it was run again without the field."]}}, "minimum_thermal_conductivity": {"method": "Cahill and Pohl's formula, for comparison, with the speeds of sound from Voigt's averages of VASP's r²SCAN+rVV10 elastic constants. For those a learned potential proposed how the ions follow a strain.", "known_error": "For 17 films, the value at 300 K was a median 0.75 of the measured one, and 0.55 to 1.5 for eight in ten. It told them apart no better than one constant does.", "longitudinal_and_transverse_speeds_km_per_s": [12.0, 6.94], "at_300_k_w_per_m_k": 1.9, "at_high_temperature_w_per_m_k": 3.6}, "thermodynamics": {"method": "Our harmonic sums over the same r²SCAN+rVV10 modes of our DFT code, at constant volume.", "known_error": "They weren't checked against measurements. They leave out anharmonicity, expansion, the glass transition and the configurational entropy.", "heat_capacity_j_per_g_k": {"100 K": 0.137, "150 K": 0.292, "200 K": 0.465, "250 K": 0.637, "300 K": 0.8, "400 K": 1.08, "500 K": 1.29, "600 K": 1.45}, "vibrational_entropy_at_300_k_j_per_k_and_mole_of_atoms": 6.15, "zero_point_energy_mev_per_atom": 155.0}, "vibrations": {"method": "Our sums over the same harmonic r²SCAN+rVV10 modes and Allen–Feldman diffusivities of our DFT code, with the cells pooled. A participation ratio is 1 where all atoms share a mode's energy equally.", "known_error": "They weren't checked against measurements. In four cells of various glasses, VASP's wavenumbers agreed within about 5 cm⁻¹ (root mean square). So small a cell describes the lowest band poorly, and overstates a localised mode's participation ratio.", "columns": ["per cent of the modes", "their mean diffusivity in mm²/s", "per cent of the conductivity at 300 K", "their mean participation ratio at Γ"], "by_wavenumber_per_cm": {"0 to 100": [0.5, 3.345, 4.8, 0.22], "100 to 200": [3.3, 1.372, 12.5, 0.35], "200 to 300": [5.4, 1.081, 15.0, 0.4], "300 to 400": [7.2, 0.915, 15.2, 0.43], "400 to 500": [7.9, 0.858, 13.6, 0.48], "500 to 600": [8.9, 0.821, 12.2, 0.49], "600 to 700": [9.9, 0.774, 10.6, 0.48], "700 to 800": [9.5, 0.717, 7.5, 0.49], "800 to 900": [6.6, 0.704, 4.0, 0.41], "900 to 1000": [5.6, 0.582, 2.2, 0.32], "1000 to 1100": [5.8, 0.406, 1.2, 0.3], "1100 to 1200": [6.0, 0.288, 0.6, 0.29], "1200 to 1300": [6.3, 0.201, 0.3, 0.27], "1300 to 1400": [6.0, 0.132, 0.1, 0.17], "1400 to 1500": [4.5, 0.087, 0.1, 0.15], "1500 to 1600": [4.1, 0.061, 0.0, 0.1], "1600 to 1700": [1.8, 0.017, 0.0, 0.06], "1700 to 1800": [0.3, 0.003, 0.0, 0.02], "1800 to 1900": [0.3, 0.0, 0.0, 0.02], "2000 to 2100": [0.1, 0.0, 0.0, 0.02]}}, "notes_on_the_results": {"remarks": ["3 of the 6 melts ended with crystallites or stacked layers, and are left out."]}, "run_times": ["r²SCAN+rVV10 relaxation, perturbation theory and Allen–Feldman sums in our DFT code, 3 runs (100 atoms): 294 to 346 s each on 16 vCPUs (AMD EPYC).", "r²SCAN+rVV10 relaxation, perturbation theory with a field and Allen–Feldman sums in our DFT code (100 atoms): 424 s on 16 vCPUs (AMD EPYC)."]}